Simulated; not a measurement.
{"formula": "C11H16Cl2CuN4", "space_group": "P-1", "property": "band gap and magnetic moments under pressure", "method": {"name": "r²SCAN+rVV10, from cells of slightly less and more volume with the shape and atoms relaxed, at 0 K", "program": "dft", "known_error": "In our tests of r²SCAN on nine mostly stiff crystals without moments, the gap's dE/d ln V was on average 1.0 eV from the measured one and its dE/dP 7 meV per GPa, though a soft crystal's error per GPa can be many times that, and those tests say nothing of a magnet's slopes."}, "notes": ["Its molecules, chains or layers are only weakly bound to one another, so the modulus, and any slope per GPa, is rough.", "The remaining notes are on the crystal's structure and ground state.", "r²SCAN binds monovalent Cu in halides too weakly against divalent Cu and the metal, by 0.3 to 0.5 eV for each Cu atom in our tests against measurement. So it makes the real CuCl, CuBr and CuI unstable, and halides with less Cu too stable.", "Without a U, the gap in r²SCAN+rVV10 of a compound with moments on an open d shell can be several times too narrow.", "r²SCAN+rVV10 can choose the wrong magnetic order, or give one to a crystal that really has none."], "caution": "Some of these results are doubtful; see the notes after them.", "values": {"gap_slope_with_pressure_meV_per_GPa": -11.8, "gap_slope_with_log_volume_eV": 0.22, "least_direct_gap_slope_with_log_volume_eV": 0.29, "log_moment_slope_with_log_volume": null, "hydrostatic_bulk_modulus_GPa": 18.3}, "structure": {"cell": {"a": 8.645, "b": 8.741, "c": 9.554, "alpha": 80.71, "beta": 63.15, "gamma": 86.55}, "sites": [["N", "2i", 0.0609, 0.1352, 0.1824], ["N", "2i", 0.2248, 0.1422, 0.1615], ["N", "2i", 0.2397, 0.7163, 0.6392], ["N", "2i", 0.4008, 0.7137, 0.628], ["H", "2i", -0.004, 0.4108, 0.7017], ["H", "2i", 0.0381, 0.3924, 0.3576], ["H", "2i", 0.0681, 0.823, 0.0979], ["H", "2i", 0.0946, 0.4615, 0.156], ["H", "2i", 0.1605, 0.6908, 0.9606], ["H", "2i", 0.1895, 0.8925, 0.8934], ["H", "2i", 0.2159, 0.2528, 0.7139], ["H", "2i", 0.2559, 0.0971, 0.2512], ["H", "2i", 0.2861, 0.3742, 0.4212], ["H", "2i", 0.3385, 0.5745, 0.3571], ["H", "2i", 0.3856, 0.4474, 0.2173], ["H", "2i", 0.4271, 0.2562, 0.6925], ["H", "2i", 0.4017, 0.8095, 0.1614], ["H", "2i", 0.4388, 0.6723, 0.033], ["H", "2i", 0.4392, 0.8716, 0.9628], ["H", "2i", 0.4725, 0.8138, 0.5924], ["Cu", "2i", 0.1313, 0.9169, 0.6031], ["C", "2i", 0.0006, 0.5294, 0.7218], ["C", "2i", 0.0634, 0.1919, 0.0425], ["C", "2i", 0.0971, 0.8031, 0.9786], ["C", "2i", 0.1773, 0.5706, 0.6943], ["C", "2i", 0.2342, 0.236, 0.9302], ["C", "2i", 0.2971, 0.3004, 0.758], ["C", "2i", 0.3035, 0.4738, 0.716], ["C", "2i", 0.3343, 0.2006, 0.0114], ["C", "2i", 0.3823, 0.4581, 0.3312], ["C", "2i", 0.4448, 0.5711, 0.6731], ["C", "2i", 0.4764, 0.7874, 0.0394], ["Cl", "2i", 0.01, 0.1571, 0.5775], ["Cl", "2i", 0.3873, 0.9965, 0.3867]], "relaxed_in": "r²SCAN+rVV10", "starting_structure": "a measured one from the Crystallography Open Database"}, "ground_state": {"method": "r²SCAN+rVV10", "program": "dft", "energy_above_hull_meV_per_atom": 184, "band_gap_eV": 1.57, "magnetic_order": "antiferromagnetic", "kind_of_order_is_decided_in_this_method": false}, "notes_on_the_results": {"notes": ["With 2% less and more volume (steps of 0.02 in ln V), and the shape and atoms relaxed, in the same magnetic order, the pressure changes by +0.40 and −0.33 GPa, which is a bulk modulus of 18.3 GPa. Each 1% of volume changes a by 0.41%, b by 0.18% and c by 0.48%, and the angles too.", "The r²SCAN+rVV10 gap changes by −5 meV when squeezed and by +4 meV when stretched, so dE/d ln V is 0.22 eV and dE/dP is −11.8 meV per GPa.", "The least direct gap changes by −6 meV when squeezed and by +5 meV when stretched, so its dE/d ln V is 0.29 eV and its dE/dP is −15.9 meV per GPa.", "The moments are too weak for a slope, at 0.034 μB per atom. From the squeezed cell to the stretched one, the integral of the spin density's size is 0.034, 0.034 and 0.034 μB per atom.", "A slope of under 1 eV in the volume is within the method's error, so even its sign is unsure.", "The remaining notes are on the crystal's structure and ground state.", "The magnetic order is undecided, since the lowest states are too close to rank with confidence.", "The gap depends on the order: in r²SCAN+rVV10 and on the same k-points, another state, with a net moment of 1.0 μB per formula unit, has a gap that is 0.10 eV narrower."]}, "run_times": {"this_property": ["r²SCAN+rVV10 relaxation in a fixed cell, 11 runs (68 atoms, 72 k-points, spin-polarised): from 3.6 min (4 steps) to 8.4 min (8 steps) on 16 vCPUs (AMD EPYC), summing to 63 min.", "r²SCAN+rVV10 single point with band energies, 3 runs (68 atoms, 72 k-points, spin-polarised): from 2.0 min (bands at 61 k-points) to 3.1 min (bands at 65 k-points) on 16 vCPUs (AMD EPYC), summing to 7.9 min.", "Together these used 19 vCPU-hours."]}}